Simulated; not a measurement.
{"formula": "C16H12FNO2S", "space_group": "P-1", "property": "band gap", "method": {"name": "HSE06, without phonons or spin–orbit coupling, but for the values that name the coupling", "program": "dft", "known_error": "In our tests on crystals of molecules or rare-gas atoms, HSE06's gap was 2 to 4.6 eV narrower than our G₀W₀'s and 3.8 narrower than one measured band gap, though 0.3 above one edge of absorption."}, "notes": ["Coordinates of k are in the reciprocal axes of the conventional cell."], "structure": {"cell": {"a": 6.202, "b": 7.443, "c": 14.85, "alpha": 95.99, "beta": 100.02, "gamma": 105.55}, "sites": [["C", "2i", 0.0056, 0.3412, 0.186], ["C", "2i", 0.0188, 0.7701, 0.5724], ["C", "2i", 0.0134, 0.2087, 0.1023], ["C", "2i", 0.0823, 0.0432, 0.1145], ["C", "2i", 0.0736, 0.307, 0.2824], ["C", "2i", 0.0873, 0.7466, 0.6632], ["C", "2i", 0.1605, 0.2737, 0.631], ["C", "2i", 0.2128, 0.7847, 0.8748], ["C", "2i", 0.2119, 0.2583, 0.4672], ["C", "2i", 0.2333, 0.2588, 0.7231], ["C", "2i", 0.2848, 0.2375, 0.5645], ["C", "2i", 0.3042, 0.3356, 0.321], ["C", "2i", 0.372, 0.3111, 0.4117], ["C", "2i", 0.4326, 0.2089, 0.751], ["C", "2i", 0.444, 0.8301, 0.3145], ["C", "2i", 0.4825, 0.184, 0.5934], ["H", "2i", 0.0541, 0.4874, 0.1746], ["H", "2i", 0.0616, 0.2741, 0.044], ["H", "2i", 0.0092, 0.3191, 0.6111], ["H", "2i", 0.1475, 0.8167, 0.5323], ["H", "2i", 0.1355, 0.2872, 0.7739], ["H", "2i", 0.2679, 0.7715, 0.6919], ["H", "2i", 0.3136, 0.9052, 0.8502], ["H", "2i", 0.2912, 0.8729, 0.2936], ["H", "2i", 0.4321, 0.3828, 0.2805], ["H", "2i", 0.4214, 0.8491, 0.4571], ["H", "2i", 0.447, 0.6594, 0.5592], ["H", "2i", 0.4934, 0.2025, 0.8232], ["O", "2i", 0.2394, 0.5269, 0.9786], ["O", "2i", 0.4366, 0.1777, 0.9878], ["N", "2i", 0.1443, 0.9118, 0.1239], ["S", "2i", 0.3804, 0.6846, 0.9491], ["F", "2i", 0.4948, 0.6004, 0.8739]], "relaxed_in": "r²SCAN+rVV10", "starting_structure": "a measured one from the Crystallography Open Database"}, "values": {"band_gap_eV": 4.17, "gap_type": "indirect, but nearly direct", "valence_top_at": "zone-boundary point k = (0.5, −0.5, 0)", "conduction_bottom_at": "zone-boundary point k = (0, 0.5, −0.5)", "least_direct_gap_eV": 4.19, "least_direct_gap_at": "zone-boundary point k = (0, 0.5, −0.5)", "band_gap_with_spin_orbit_eV": 4.17}, "ground_state": {"method": "r²SCAN+rVV10", "program": "dft", "energy_above_hull_meV_per_atom": 281, "band_gap_eV": 3.5, "magnetic_order": "none"}, "notes_on_the_results": {"notes": ["Spin–orbit coupling doesn't change the gap in r²SCAN on this structure, and so is taken not to change HSE06's.", "The remaining notes are on the crystal's structure and ground state.", "Its volume ends 8% smaller than in the measured structure from which it began. The calculation leaves out thermal and zero-point expansion."]}, "run_times": {"this_property": ["HSE06 single point with band energies (66 atoms, 12 k-points, bands at 7 k-points): 45 s on 32 vCPUs (Intel Xeon).", "r²SCAN single point, 2 runs (66 atoms): 13 s (16 k-points) and 32 s (72 k-points) on 16 vCPUs (Intel Xeon).", "r²SCAN single point with band energies, 2 runs (66 atoms, 16 k-points): 41 s (bands at 60 k-points) and 56 s (bands at 71 k-points) on 16 vCPUs (Intel Xeon).", "r²SCAN+SOC single point with band energies (66 atoms, 16 k-points, with a search for the band edges over many further k-points): 49 s on 16 vCPUs (Intel Xeon).", "Together these used 75 vCPU-minutes.", "Of these, the runs added for a study of the band edges with spin–orbit coupling (methods run: r²SCAN, r²SCAN+SOC) used 51 vCPU-minutes.", "A calculation may also rest on runs that weren't added for it."]}}